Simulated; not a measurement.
{"formula": "Hf2N2Se", "space_group": "P6_3/mmc", "property": "point defect", "of": {"defect": "interstitial N"}, "method": {"name": "HSE06 supercell at one k-point, with the atoms held where r²SCAN left them after a search in PBEsol, and corrected for its size", "program": "VASP 6.6.1, with our DFT code for the band gap and the permittivities, and pydefect 0.10.1 for the correction"}, "notes": ["Charges from +1 to −3 were calculated, in a supercell of 70 atoms whose images lie 9.6 Å apart. There, at one mean-value k-point, away from Γ, VASP relaxed 19 defect structures with PBEsol, and then, with r²SCAN, the best at each charge that the defect held. A relaxation stops, often at its first step in the second functional, once it is predicted to gain under 4 meV more in the first or 8 meV in the second, and that gain is counted. One that runs out of steps may have up to 50 meV left. The size correction (after Kumagai and Oba) uses a static permittivity of 18 to 28 by axis.", "Only its likeliest places were calculated, so a lower one may have been missed. Only the nearest neighbours are listed, so longer bonds may be left out."], "caution": "Some of these results are doubtful; see the notes after them.", "structure": {"cell": {"a": 3.616, "c": 13.185}, "sites": [["Hf", "4f", "1/3", "2/3", 0.0981], ["N", "4f", "1/3", "2/3", 0.5659], ["Se", "2b", 0, 0, 0.25]], "relaxed_in": "r²SCAN", "starting_structure": "a calculated one from the Open Quantum Materials Database"}, "values": {"host_band_gap_eV": 1.47, "stable_charges": [1, -1, -3], "transition_levels": [{"charges": "+1/-1", "above_valence_band_eV": 0.47, "below_conduction_band_eV": 1.0}, {"charges": "-1/-3", "above_valence_band_eV": 1.17, "below_conduction_band_eV": 0.3}]}, "ground_state": {"method": "r²SCAN", "program": "our DFT code", "energy_above_hull_meV_per_atom": 0, "magnetic_order": "none"}, "notes_on_the_results": {"notes": ["VASP then ran HSE06 on six of the defect's structures and on the perfect cell, with the atoms held. Those are the states that were stable in r²SCAN or might become so, and the hybrid hasn't tested any other charge. The valence-band top is the perfect cell's highest level, moved by r²SCAN's step from its k-point to the true top, and the gap of 1.5 eV is HSE06's by our DFT code. These values leave out spin–orbit coupling, which narrows the ground state's gap by 0.04 eV.", "As the Fermi level rises through the gap, the defect's charge goes from +1 to −1, then −3. (+1/−1) lies 0.47 eV above the valence-band top and 1.00 eV below the conduction-band bottom. It takes more than one electron at once (negative U), and there the charge 0 lies 0.10 eV higher. (−1/−3) lies 1.17 eV above the valence-band top and 0.30 eV below the conduction-band bottom. It takes more than one electron at once (negative U), and there the charge −2 lies 0.63 eV higher.", "Counting from the valence-band top, the study from r²SCAN's energies, in the same gap, has (+1/−1) at 0.46 eV; (−1/−3) at 1.10 eV.", "At a charge of −3, it has 6 Hf at 2.28 Å and 6 N at 2.46 Å. At a charge of −1, it has 1 Se at 1.78 Å and 3 Hf at 2.15 Å. At a charge of +1, it has 1 N at 1.30 Å.", "At a charge of +1, HSE06 leaves a force of 2.4 eV/Å, net of any in the perfect cell, on an atom, so that state might gain up to some tenths of an eV by relaxing.", "The remaining notes are on the crystal's structure and ground state.", "An estimate puts this formula's other structure higher. It rests on a stored DFT result in VASP's r²SCAN+rVV10, shifted by a fit to the scale of our DFT code's r²SCAN. Only the shift depends on a structure that a learned potential relaxed.", "At its size, the gap in r²SCAN is typically 20 to 40% too narrow, by our tests, and can be under half the real one."], "on_the_method": {"known_error": "This sort of defect wasn't checked systematically, but donors' levels deeper than 0.1 eV were 0.3 eV from measured ones on average, and anion vacancies' 0.5 eV."}}, "run_times": {"this_property": ["Our DFT code, r²SCAN single point (10 atoms, 98 k-points): 5 s on 4 vCPUs (AMD EPYC).", "Our DFT code, HSE06 single point with band energies (10 atoms, 128 k-points, bands at 1 k-point): 47 s on 16 vCPUs (AMD EPYC).", "Our DFT code, r²SCAN single point with band energies (10 atoms, 192 k-points, bands at 4 k-points): 5 s on 4 vCPUs (AMD EPYC).", "Our DFT code, r²SCAN DFPT Γ-point phonons, permittivity and Born charges with their ground state (10 atoms, 128 k-points, further k-points of its own for the field's response): 25 s on 16 vCPUs (AMD EPYC).", "pydefect, finite-size charge corrections, 32 runs: 2 to 7 s each on 4 vCPUs, summing to 95 s.", "Its runs, timed or not, include those on the perfect crystal, and the semilocal search for the defect's structures."]}}